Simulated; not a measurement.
{"formula": "BiPd2F8", "space_group": "C2/m", "property": "Bader charges", "method": {"name": "r²SCAN+rVV10, with Bader's analysis of the density", "program": "our DFT code", "known_error": "In our tests on over 100 crystals, our DFT code's and VASP's mean charges of an element differed by 0.01 e in the median, and by about 0.3 e at most, in perchlorates, where our DFT code's match a calculation with all the electrons."}, "notes": ["Sites are numbered by element in the order of the structure's list, and are given only where an element's atoms differ by 0.05 e or more.", "A Bader charge is not an oxidation state: in a salt it's usually smaller, and in an alloy it also counts how the atoms share the space.", "Our own script averages the atoms' charges, and gives any maximum of the density on a bond between two like atoms of a non-metal or metalloid to those atoms.", "Electrons between the atoms, as in an electride, count as an atom's unless the density has a maximum there.", "The values leave out spin–orbit coupling.", "The remaining notes are on the crystal's structure and ground state.", "Without a U, r²SCAN+rVV10 can turn an insulating oxide or halide with moments into a metal.", "r²SCAN+rVV10 can give a metal moments that are too large, or that the real one lacks, and can choose the wrong order."], "structure": {"cell": {"a": 9.106, "b": 7.299, "c": 4.884, "beta": 102.49}, "sites": [["Bi", "2a", 0, 0, 0], ["Pd", "4i", 0.3781, 0, 0.7289], ["F", "4i", 0.1596, 0, 0.7095], ["F", "4i", 0.4038, 0, 0.2455], ["F", "8j", 0.1245, 0.23, 0.2613]], "relaxed_in": "r²SCAN+rVV10", "starting_structure": "a calculated one from the Alexandria database"}, "values": {"mean_charges_e": {"Bi": 2.34, "Pd": 1.41, "F": -0.64}, "charges_of_unlike_sites_e": {"F1": -0.66, "F2": -0.6, "F3": -0.66}, "mean_basin_volumes_Å3": {"Bi": 17.1, "Pd": 13.8, "F": 14.2}}, "ground_state": {"method": "r²SCAN+rVV10", "program": "our DFT code", "energy_above_hull_meV_per_atom": 118, "magnetic_order": "antiferromagnetic"}, "run_times": {"this_property": ["Our DFT code, r²SCAN+rVV10 single point with Bader charges (11 atoms, 600 k-points, spin-polarised): 71 s on 16 vCPUs (AMD EPYC)."]}}